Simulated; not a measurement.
{"formula": "Cu2UO2(AsO4)2", "space_group": "C2/m", "property": "refractive index and optical absorption", "method": {"name": "r²SCAN by independent particles, moved to HSE06's gap, without excitons, local fields, phonons or spin–orbit coupling", "program": "dft", "known_error": "We have no test on magnets, and in our tests on 54 other crystals with direct gaps over 1.2 eV, it missed the refractive index measured below the gap by 3% on average."}, "notes": ["Spin–orbit coupling, which is left out, narrows the band gap by an estimated 0.11 eV, and may move the onsets by as much.", "The onsets share the error of HSE06's gap. In our tests on nine magnetic oxides of copper, HSE06's gap was always wider than the measured one, by 1.4 eV on average.", "The remaining notes are on the crystal's structure and ground state.", "With spin–orbit coupling a gap in r²SCAN is usually too narrow, so it needn't be nearer the real one than the gap without.", "r²SCAN can choose the wrong magnetic order, or give one to a crystal that really has none."], "caution": "The crystal's structure or ground state is in some doubt; see the notes after the results.", "values": {"refractive_index_at_long_wavelengths": 1.83, "electronic_permittivity": 3.33, "refractive_index_at_589_nm": 1.86, "refractive_index_at_589_nm_by_polarisation": {"at 8° from a": 1.8, "along b": 1.89, "nearly perpendicular to the ab plane": 1.9}, "birefringence_at_long_wavelengths": 0.09, "birefringence_at_589_nm": 0.097, "abbe_number": 31, "onset_of_direct_absorption_at_1_per_μm_eV": 4.1, "onset_above_band_gap_eV": 0.06, "onset_of_direct_absorption_at_10_per_μm_eV": 4.36, "direct_absorption_at_589_nm_per_μm": 0, "efficiency_of_an_ideal_solar_cell_0.5_μm_thick_by_direct_absorption_percent": 0.0}, "structure": {"cell": {"a": 14.678, "b": 5.856, "c": 5.237, "beta": 109.89}, "sites": [["Cu", "4e", 0.25, 0.25, 0], ["U", "2c", 0, 0, 0.5], ["As", "4i", 0.3533, 0, 0.5946], ["O", "4i", 0.0984, 0, 0.8222], ["O", "4i", 0.2743, 0, 0.2654], ["O", "4i", 0.2837, 0, 0.7982], ["O", "8j", 0.0789, 0.2663, 0.345]], "relaxed_in": "r²SCAN", "starting_structure": "a guess, made by putting other elements into another crystal's structure, and relaxing or resizing it with learned potentials"}, "ground_state": {"method": "r²SCAN", "program": "dft", "energy_above_hull_meV_per_atom": 0, "magnetic_order": "antiferromagnetic"}, "notes_on_the_results": {"notes": ["Every transition is moved up by 2.40 eV, which makes the least direct gap 4.09 eV, as in HSE06. The band gap in HSE06 is 4.04 eV, and without phonons nothing is absorbed between the two.", "The transition across r²SCAN's least direct gap is forbidden or nearly so: its Kane energy 2|p|²/m is under 0.01 eV. No transition at that point up to 3.0 eV higher has a mean Kane energy of 1 eV.", "Some polarisation reaches 1 per μm at 4.09 eV, and at 4.23 eV all of them do, a spread of 0.14 eV. The first polarisation lies at 53° from c and the last at 18° from a, 75° apart.", "Up to 11 eV, the mean ε₂, smoothed by 0.1 eV, has peaks of 1.5 at 4.5 eV, 2.2 at 6.4 eV, 2.2 at 8.4 eV and 2.6 at 10.1 eV.", "The shift exceeds the gap that it corrects, so the strength of the absorption near the edge is uncertain. Where that absorption is strong, the index is uncertain too, even at long wavelengths. In a magnet one shift for all transitions is crude, and those within an ion's own shell, which colour many such crystals, are missing. If p, d or f levels of uranium form a band edge, spin–orbit coupling mixes them, which can brighten a weak or forbidden transition, though not one that parity forbids, and can shrink the spread between polarisations. r²SCAN misplaces the f levels of uranium, so the transitions from or to them are unreliable.", "A uranyl group also absorbs light from about 2.5 eV (Skrodzki et al., 2018, Sci. Rep. 8, 11629), by an excitation within the group, which a band gap leaves out.", "The remaining notes are on the crystal's structure and ground state.", "The ground state's band edges weren't searched for again with spin–orbit coupling, so its gap with that may be too wide.", "Without a U, the gap in r²SCAN of a compound with moments on an open d shell can be several times too narrow."]}, "run_times": {"this_property": ["HSE06 single point with band energies (30 atoms, 20 k-points, bands at 4 k-points, spin-polarised): 8.6 min on 16 vCPUs (AMD EPYC).", "r²SCAN single point with independent-particle optics, 2 runs (30 atoms, 108 k-points, spin-polarised): 38 s (1 k-point for the optics, 67 empty bands) and 20 min (115 empty bands, k·p interpolation between the k-points) on 16 vCPUs (AMD EPYC).", "Together these used 7.7 vCPU-hours."]}}